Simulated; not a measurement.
{"material": "monolayer HfSe₂ on Cu(111)", "family": "contacts to monolayer semiconductors", "design": {"channel": "HfSe2", "contact": "Cu", "face": null}, "system": "monolayer HfSe₂ on Cu(111)", "channel": "HfSe₂", "contact": "Cu", "contact_structure": "fcc", "contact_face": "(111)", "method": "One unstrained sheet on a slab of the contact, relaxed in r²SCAN+rVV10 by our DFT code, with 0.1 eV of Gaussian smearing, from a structure that the learned potential PET-MAD had chosen and relaxed. The free sheet's HSE06 band edges, with spin–orbit shifts from r²SCAN in VASP, are placed by the electrostatic potential at the sheet's innermost atoms. The values are the cells' weighted mean.", "check_against_measurements": {"summary": "Against published spectra of 18 monolayers on clean conductors (such as those of Bruix et al.), hole barriers were 0.20 eV off (root mean square, and 0.64 at worst), and the change from one channel to another 0.13 eV off, while three monolayer transistors' electron barriers (Xing et al. and Liu et al.) were 0.16 to 0.63 eV under the calculated ones. The change from one contact to another is much less sure: in those spectra it was 0.23 eV off, no better than predicting no change (0.20), and in devices, mostly of thicker flakes that were calculated as one sheet, it was 0.34 eV off against 0.42, a gain that rests on one laboratory's series, with only 5 of 14 large calculated changes measured at half their size or more. One more measured contact gave no result, as its relaxation didn't settle. A later comparison, with one spectrum each of MoSSe, WSSe, PtTe₂, phosphorene, arsenene and PbI₂ (such as that of Sakano et al.), was worse: their hole barriers were 0.38 eV off (0.73 for phosphorene), and a change of channel 0.41 eV, against 0.73 for predicting none. Beyond those, only the dichalcogenides of Mo and W, PtSe₂, InSe and GaSe were compared. The other properties, the metallic compounds and most of the other contacts weren't.", "properties": {"electron barrier": {"bar": "missed, with an error of 0.23 eV in a change of contact in spectra, against 0.20 for predicting no change, though it met the bar in devices and, over all the spectra, for a change of channel", "least_change_taken_as_resolved": "0.45 eV"}, "hole barrier": {"bar": "missed, with an error of 0.23 eV in a change of contact in spectra, against 0.20 for predicting no change, though it met the bar in devices and, over all the spectra, for a change of channel", "least_change_taken_as_resolved": "0.45 eV"}}, "failed": {"a barrier's change between two contacts, against spectra": "an error in a change of 0.23 eV, against a bar of 0.40 and 0.20 for predicting no change, though it beat that against devices"}}, "limits": "This is an ideal, clean and static contact to an undoped sheet, unlike a metal that is evaporated straight onto one. The free sheet's edges are moved rigidly, which leaves out the contact's screening of the gap and the mixing of their states. Barriers read from transistors can be far lower. Only pure Fe, Co and Ni have spin, and no charge density wave is looked for. The sheet can shift one thin slab's work function by up to about 0.3 eV.", "caution": "Some of these results are doubtful; see the notes after them.", "definitions": "The electron barrier is the sheet's conduction edge less the Fermi level, and the hole barrier the Fermi level less its valence edge. The spacing is between the two facing planes of atoms. The work of separation parts the two without letting either relax.", "free_sheet": {"structure": "1T", "lattice_A": [3.754, 3.754], "ionisation_energy_eV": 5.908, "electron_affinity_eV": 4.772}, "values": {"electron_barrier_eV": 0.171, "hole_barrier_eV": 0.965, "work_function_of_slab_underside_eV": 4.946, "vacuum_level_change_on_adding_sheet_eV": -0.182, "rigid_work_of_separation_J_per_m2": 0.899, "spacing_between_outer_planes_A": 2.416}, "cells": [{"contact_thickness": "5 planes", "contact_strains": [-0.0059, -0.0059], "area_A2": 48.83, "weight": 0.5, "values": {"electron_barrier_eV": 0.158, "hole_barrier_eV": 0.978, "work_function_of_slab_underside_eV": 4.954, "vacuum_level_change_on_adding_sheet_eV": -0.2, "rigid_work_of_separation_J_per_m2": 0.894, "spacing_between_outer_planes_A": 2.416}, "largest_force_eV_per_A": 0.035, "structure_from_learned_potential": {"cell_A": [[7.509, 0.0, 0.0], [-3.754, 6.503, 0.0], [0.0, 0.0, 27.849]], "symbols": ["Hf", "Se", "Se", "Hf", "Se", "Se", "Hf", "Se", "Se", "Hf", "Se", "Se", "Cu", "Cu", "Cu", "Cu", "Cu", "Cu", "Cu", "Cu", "Cu", "Cu", "Cu", "Cu", "Cu", "Cu", "Cu", "Cu", "Cu", "Cu", "Cu", "Cu", "Cu", "Cu", "Cu", "Cu", "Cu", "Cu", "Cu", "Cu", "Cu", "Cu", "Cu", "Cu", "Cu", "Cu", "Cu", "Cu", "Cu", "Cu", "Cu", "Cu", "Cu", "Cu", "Cu", "Cu", "Cu"], "positions_A": [[3.722, 2.536, 19.294], [3.724, 4.709, 20.828], [5.59, 3.63, 17.677], [1.83, 5.792, 19.301], [1.85, 7.967, 20.826], [3.724, 6.869, 17.724], [7.478, 2.557, 19.281], [7.479, 4.707, 20.849], [9.366, 3.629, 17.673], [5.616, 5.792, 19.303], [5.598, 7.967, 20.828], [7.477, 6.877, 17.648], [4.995, 0.01, 15.225], [3.753, 2.169, 15.189], [2.512, 0.01, 15.231], [2.493, 4.331, 15.24], [1.253, 2.177, 15.203], [-0.002, 0.005, 15.254], [-0.002, 4.342, 15.163], [6.253, 2.176, 15.202], [5.012, 4.331, 15.242], [2.503, 5.78, 13.176], [5.006, 1.445, 13.176], [0.0, 5.78, 13.176], [3.754, 3.613, 13.176], [2.503, 1.445, 13.176], [-2.503, 5.78, 13.176], [1.252, 3.613, 13.176], [0.0, 1.445, 13.176], [-1.252, 3.613, 13.176], [3.754, 5.058, 11.119], [6.257, 0.722, 11.119], [1.252, 5.058, 11.119], [5.006, 2.89, 11.119], [3.754, 0.722, 11.119], [-1.252, 5.058, 11.119], [2.503, 2.89, 11.119], [1.252, 0.722, 11.119], [0.0, 2.89, 11.119], [-2.503, 4.335, 9.055], [-3.754, 6.503, 9.055], [2.503, 4.335, 9.055], [-1.252, 2.168, 9.055], [5.006, 0.0, 9.055], [0.0, 4.335, 9.055], [3.754, 2.168, 9.055], [2.503, 0.0, 9.055], [1.252, 2.168, 9.055], [-1.252, 3.613, 7.0], [-2.503, 5.78, 7.0], [3.754, 3.613, 7.0], [0.0, 1.445, 7.0], [2.503, 5.78, 7.0], [1.252, 3.613, 7.0], [5.006, 1.445, 7.0], [0.0, 5.78, 7.0], [2.503, 1.445, 7.0]]}, "structure_after_dft": {"cell_A": [[7.509, 0.0, 0.0], [-3.754, 6.503, 0.0], [0.0, 0.0, 27.849]], "symbols": ["Hf", "Se", "Se", "Hf", "Se", "Se", "Hf", "Se", "Se", "Hf", "Se", "Se", "Cu", "Cu", "Cu", "Cu", "Cu", "Cu", "Cu", "Cu", "Cu", "Cu", "Cu", "Cu", "Cu", "Cu", "Cu", "Cu", "Cu", "Cu", "Cu", "Cu", "Cu", "Cu", "Cu", "Cu", "Cu", "Cu", "Cu", "Cu", "Cu", "Cu", "Cu", "Cu", "Cu", "Cu", "Cu", "Cu", "Cu", "Cu", "Cu", "Cu", "Cu", "Cu", "Cu", "Cu", "Cu"], "positions_A": [[3.725, 2.543, 19.253], [3.725, 4.707, 20.79], [5.589, 3.627, 17.623], [1.848, 5.791, 19.258], [1.854, 7.965, 20.775], [3.726, 6.864, 17.659], [7.48, 2.544, 19.229], [7.48, 4.7, 20.781], [9.371, 3.628, 17.62], [5.603, 5.79, 19.258], [5.596, 7.965, 20.776], [7.479, 6.879, 17.617], [4.996, 0.003, 15.225], [3.754, 2.164, 15.199], [2.512, 0.003, 15.228], [2.493, 4.326, 15.235], [1.251, 2.173, 15.196], [-0.001, 0.007, 15.243], [-0.001, 4.333, 15.165], [6.256, 2.172, 15.197], [5.014, 4.326, 15.237], [2.503, 5.78, 13.177], [5.006, 1.445, 13.177], [0.0, 5.78, 13.177], [3.754, 3.613, 13.177], [2.503, 1.445, 13.177], [-2.503, 5.78, 13.177], [1.252, 3.613, 13.177], [0.0, 1.445, 13.177], [-1.252, 3.613, 13.177], [3.754, 5.058, 11.129], [6.257, 0.722, 11.129], [1.252, 5.058, 11.129], [5.006, 2.89, 11.129], [3.754, 0.722, 11.129], [-1.252, 5.058, 11.129], [2.503, 2.89, 11.129], [1.252, 0.722, 11.129], [0.0, 2.89, 11.129], [-2.503, 4.335, 9.078], [-3.754, 6.503, 9.078], [2.503, 4.335, 9.078], [-1.252, 2.168, 9.078], [5.006, 0.0, 9.078], [0.0, 4.335, 9.078], [3.754, 2.168, 9.078], [2.503, 0.0, 9.078], [1.252, 2.168, 9.078], [-1.252, 3.613, 7.028], [-2.503, 5.78, 7.028], [3.754, 3.613, 7.028], [0.0, 1.445, 7.028], [2.503, 5.78, 7.028], [1.252, 3.613, 7.028], [5.006, 1.445, 7.028], [0.0, 5.78, 7.028], [2.503, 1.445, 7.028]]}}, {"contact_thickness": "6 planes", "contact_strains": [-0.0059, -0.0059], "area_A2": 48.83, "weight": 0.5, "values": {"electron_barrier_eV": 0.184, "hole_barrier_eV": 0.952, "work_function_of_slab_underside_eV": 4.938, "vacuum_level_change_on_adding_sheet_eV": -0.165, "rigid_work_of_separation_J_per_m2": 0.904, "spacing_between_outer_planes_A": 2.417}, "largest_force_eV_per_A": 0.006, "structure_from_learned_potential": {"cell_A": [[7.509, 0.0, 0.0], [-3.754, 6.503, 0.0], [0.0, 0.0, 29.933]], "symbols": ["Hf", "Se", "Se", "Hf", "Se", "Se", "Hf", "Se", "Se", "Hf", "Se", "Se", "Cu", "Cu", "Cu", "Cu", "Cu", "Cu", "Cu", "Cu", "Cu", "Cu", "Cu", "Cu", "Cu", "Cu", "Cu", "Cu", "Cu", "Cu", "Cu", "Cu", "Cu", "Cu", "Cu", "Cu", "Cu", "Cu", "Cu", "Cu", "Cu", "Cu", "Cu", "Cu", "Cu", "Cu", "Cu", "Cu", "Cu", "Cu", "Cu", "Cu", "Cu", "Cu", "Cu", "Cu", "Cu", "Cu", "Cu", "Cu", "Cu", "Cu", "Cu", "Cu", "Cu", "Cu"], "positions_A": [[3.723, 2.537, 21.379], [3.724, 4.71, 22.913], [5.59, 3.631, 19.762], [1.831, 5.793, 21.386], [1.851, 7.968, 22.91], [3.724, 6.87, 19.809], [7.479, 2.558, 21.366], [7.479, 4.708, 22.933], [9.367, 3.63, 19.758], [5.617, 5.794, 21.387], [5.599, 7.968, 22.913], [7.478, 6.878, 19.733], [4.995, 0.01, 17.308], [3.753, 2.169, 17.272], [2.512, 0.01, 17.314], [2.493, 4.331, 17.323], [1.253, 2.177, 17.286], [-0.002, 0.005, 17.337], [-0.002, 4.343, 17.245], [6.253, 2.176, 17.285], [5.012, 4.331, 17.325], [2.503, 5.78, 15.258], [5.006, 1.445, 15.258], [0.0, 5.78, 15.258], [3.754, 3.613, 15.258], [2.503, 1.445, 15.258], [-2.503, 5.78, 15.258], [1.252, 3.613, 15.258], [0.0, 1.445, 15.258], [-1.252, 3.613, 15.258], [3.754, 5.058, 13.198], [6.257, 0.722, 13.198], [1.252, 5.058, 13.198], [5.006, 2.89, 13.198], [3.754, 0.722, 13.198], [-1.252, 5.058, 13.198], [2.503, 2.89, 13.198], [1.252, 0.722, 13.198], [0.0, 2.89, 13.198], [-2.503, 4.335, 11.124], [-3.754, 6.503, 11.124], [2.503, 4.335, 11.124], [-1.252, 2.168, 11.124], [5.006, 0.0, 11.124], [0.0, 4.335, 11.124], [3.754, 2.168, 11.124], [2.503, 0.0, 11.124], [1.252, 2.168, 11.124], [-1.252, 3.613, 9.056], [-2.503, 5.78, 9.056], [3.754, 3.613, 9.056], [0.0, 1.445, 9.056], [2.503, 5.78, 9.056], [1.252, 3.613, 9.056], [5.006, 1.445, 9.056], [0.0, 5.78, 9.056], [2.503, 1.445, 9.056], [0.0, 2.89, 7.0], [-1.252, 5.058, 7.0], [5.006, 2.89, 7.0], [1.252, 0.722, 7.0], [3.754, 5.058, 7.0], [2.503, 2.89, 7.0], [6.257, 0.722, 7.0], [1.252, 5.058, 7.0], [3.754, 0.722, 7.0]]}, "structure_after_dft": {"cell_A": [[7.509, 0.0, 0.0], [-3.754, 6.503, 0.0], [0.0, 0.0, 29.933]], "symbols": ["Hf", "Se", "Se", "Hf", "Se", "Se", "Hf", "Se", "Se", "Hf", "Se", "Se", "Cu", "Cu", "Cu", "Cu", "Cu", "Cu", "Cu", "Cu", "Cu", "Cu", "Cu", "Cu", "Cu", "Cu", "Cu", "Cu", "Cu", "Cu", "Cu", "Cu", "Cu", "Cu", "Cu", "Cu", "Cu", "Cu", "Cu", "Cu", "Cu", "Cu", "Cu", "Cu", "Cu", "Cu", "Cu", "Cu", "Cu", "Cu", "Cu", "Cu", "Cu", "Cu", "Cu", "Cu", "Cu", "Cu", "Cu", "Cu", "Cu", "Cu", "Cu", "Cu", "Cu", "Cu"], "positions_A": [[3.726, 2.535, 21.335], [3.726, 4.702, 22.863], [5.591, 3.621, 19.7], [1.844, 5.784, 21.334], [1.855, 7.958, 22.851], [3.727, 6.859, 19.74], [7.481, 2.54, 21.308], [7.481, 4.695, 22.86], [9.371, 3.62, 19.697], [5.608, 5.784, 21.336], [5.598, 7.959, 22.852], [7.481, 6.875, 19.689], [4.997, 0.006, 17.301], [3.755, 2.166, 17.271], [2.513, 0.006, 17.305], [2.495, 4.33, 17.311], [1.253, 2.176, 17.273], [-0.0, 0.01, 17.32], [0.0, 4.336, 17.241], [6.256, 2.175, 17.273], [5.014, 4.329, 17.313], [2.503, 5.78, 15.253], [5.006, 1.445, 15.253], [0.0, 5.78, 15.253], [3.754, 3.613, 15.253], [2.503, 1.445, 15.253], [-2.503, 5.78, 15.253], [1.252, 3.613, 15.253], [0.0, 1.445, 15.253], [-1.252, 3.613, 15.253], [3.754, 5.058, 13.198], [6.257, 0.722, 13.198], [1.252, 5.058, 13.198], [5.006, 2.89, 13.198], [3.754, 0.722, 13.198], [-1.252, 5.058, 13.198], [2.503, 2.89, 13.198], [1.252, 0.722, 13.198], [0.0, 2.89, 13.198], [-2.503, 4.335, 11.143], [-3.754, 6.503, 11.143], [2.503, 4.335, 11.143], [-1.252, 2.168, 11.143], [5.006, 0.0, 11.143], [0.0, 4.335, 11.143], [3.754, 2.168, 11.143], [2.503, 0.0, 11.143], [1.252, 2.168, 11.143], [-1.252, 3.613, 9.087], [-2.503, 5.78, 9.087], [3.754, 3.613, 9.087], [0.0, 1.445, 9.087], [2.503, 5.78, 9.087], [1.252, 3.613, 9.087], [5.006, 1.445, 9.087], [0.0, 5.78, 9.087], [2.503, 1.445, 9.087], [0.0, 2.89, 7.036], [-1.252, 5.058, 7.036], [5.006, 2.89, 7.036], [1.252, 0.722, 7.036], [3.754, 5.058, 7.036], [2.503, 2.89, 7.036], [6.257, 0.722, 7.036], [1.252, 5.058, 7.036], [3.754, 0.722, 7.036]]}}], "notes_on_the_results": {"known_limit": "For monolayer HfSe₂ on Cu(111), the barriers depend on where in the sheet its HSE06 edges are lined up. If r²SCAN+rVV10's potential is read at the face that is away from the contact, in place of the innermost atoms, the electron barrier is about 0.20 eV lower, and the hole barrier as much higher, which is 17% of the sheet's gap. Which reading is the better is untested here, so that is an uncertainty, and not a correction. Both come from the same runs of our DFT code, and differ because the contact doesn't shift the potential evenly through the sheet.", "notes": ["in the slab's own method the sheet's conduction edge lies at +0.00 eV from the Fermi level, so with 0.1 eV of smearing electrons enter that band and hold the Fermi level there; the electron barrier uses HSE06's edge with its spin–orbit shift, which lies at +0.17 eV from that one", "some of the sheet's atoms lie about a bond's length from the contact's, so mixed states may lie in its gap"]}, "run_times": ["starting structure from the learned potential PET-MAD, 2 runs (57 to 66 atoms): 31 to 38 s each on 16 vCPUs (AMD EPYC).", "r²SCAN+rVV10 relaxation in our DFT code, 2 runs (57 to 66 atoms): 413 to 422 s each on 16 vCPUs (AMD EPYC, Intel Xeon).", "r²SCAN+rVV10 single point in our DFT code, 2 runs (57 to 66 atoms): 296 to 528 s each on 16 vCPUs (AMD EPYC, Intel Xeon).", "r²SCAN+rVV10 single points on the whole and its two parts in our DFT code, 2 runs (57 to 66 atoms): 148 to 169 s each on 16 vCPUs (AMD EPYC)."]}